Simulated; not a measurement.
{"material": "amorphous Sb₂₆Te₅₃Se₂₁", "family": "selector and phase-change alloys", "design": {"base": "Te", "second": "Se", "second_percent": 21, "third": "Sb", "third_percent": 26, "fourth": null, "fourth_percent": 0}, "nominal_atomic_percent": {"Sb": 26.0, "Se": 21.0, "Te": 53.0}, "method": "One cell of this glass, which learned potentials quenched from the melt and DFT then relaxed. One cell's values scatter about the glass's. The melts were cooled under a load, which was chosen to bring six trial glasses near their measured densities. So fast a quench leaves more disorder than a real glass has, and the composition may really crystallise or unmix. The cells were relaxed in r²SCAN+rVV10 at one k-point, without spin, first by VASP and then more tightly by our DFT code, which moved this cell's atoms by up to 0.14 Å. The density, the neighbours, the spectrum and HSE06's levels are our DFT code's, of the cells as it left them. The moduli, the formation energy and any dielectric constant are VASP's, of the cells as VASP had left them. A cell counts as relaxed if no force is over 0.15 eV/Å. A learned potential proposes how the ions follow a strain or a field, and directions in which it slides are pinned. That can leave one cell's modulus a fifth too high. The moduli are Voigt's averages, an upper bound. Neighbours are counted within 0.4 Å of the sum of their covalent radii but not across four-membered rings, and their means are over the atoms. The mean bond length averages each kind of bond's median. The formation energy is from the elements' crystals and molecules, whose runs had their own cutoff and k-meshes, with no correction. The electrons' responses are plain r²SCAN's. The spectrum is our DFT code's, of independent electrons on a 2×2×2 mesh, with the empty bands raised by HSE06's shift. Tauc's line is fitted where α is 100,000 to 400,000 per cm. The index is at 1550 nm, from that spectrum alone. The index leaves out the defects' absorption, below the Tauc gap or under 0.25 eV in r²SCAN. From that cut up to the foot of the range of Tauc's fit, or to 0.2 eV above the cut if that is higher, ε₂ is capped by a curve of Tauc's form, (1 − cut/E)², which is scaled to meet the spectrum there, so that ε₂ falls to zero with no step. That shape is a choice. The cut, and the share of ε₂ that the cap keeps, are the whole glass's. A nearly gapless cell's index can be a fifth from the others'.", "check_against_measurements": {"summary": "Against measurements on chalcogenide films and glasses, this method's mean error, and its root-mean-square error in a change, were: density 3% low and 4% (32 cases, and 1 with no value); Young's modulus 14% low and 20% (32 cases); index 7% high and 11% (18 cases); dielectric constant κ 4% high and 24% (8 cases, and 2 with no value); Tauc gap 22% low and 29% (27 cases). Over amorphous materials of all sorts, they were 1% high and 2% for 50 bond lengths, and 1% high and 13% for 53 coordination numbers. Between like materials the Tauc gap did no better than predicting no change. There were too few cases to judge dielectric constant κ. No formation energy or thermal conductivity was compared. The check didn't have the cap on the spectrum, or our DFT code's relaxation, spectra and levels, so the errors with those are untested.", "properties": {"density": {"bar": "met", "least_change_taken_as_resolved": "10%"}, "Young's modulus": {"bar": "missed, with an error in a change of 20%, against a bar of 13% and 44% for predicting no change", "least_change_taken_as_resolved": "22%"}, "refractive index": {"bar": "missed, with an error in a change of 11%, against a bar of 3.5% and 22% for predicting no change", "least_change_taken_as_resolved": "13%"}, "mean bond length": {"bar": "missed, with an error in a change of 2.7% among films, against a bar of 2% and 22% for predicting no change", "least_change_taken_as_resolved": "4%"}, "mean coordination number": {"bar": "missed, with an error in a change of 13% (15% among films), against a bar of 10% and 69% for predicting no change", "least_change_taken_as_resolved": "17%"}}, "failed": {"Tauc gap, between like materials": "an error in a change of 29%, against a bar of 9% and 24% for predicting no change"}}, "atoms_in_the_cell": {"Sb": 26, "Se": 21, "Te": 53}, "density_g_per_cm3": 5.642, "youngs_modulus_gpa": null, "mean_coordination": 2.52, "mean_bond_length_angstrom": 2.799, "formation_energy_ev_per_atom": -0.022, "refractive_index": 4.555, "tauc_gap_ev": 0.715, "bulk_modulus_gpa": null, "shear_modulus_gpa": null, "hse06_gap_between_levels_at_gamma_ev": 0.829, "failures": ["It gave no response to a field. The electrons didn't reach self-consistency."], "structure_from_the_learned_potential": {"cubic_cell_side_angstrom": 14.847, "positions_angstrom": {"Sb": [[10.893, 10.789, 8.657], [13.912, 8.393, 14.263], [9.826, 7.453, 1.233], [4.179, 10.917, 11.746], [7.929, 1.997, 12.767], [13.266, 5.828, 2.789], [1.928, 3.684, 11.0], [9.681, 3.328, 9.432], [1.296, 0.044, 10.385], [5.62, 9.575, 7.662], [7.879, 12.009, 6.089], [3.444, 11.372, 4.672], [12.484, 3.223, 12.349], [11.191, 7.011, 11.498], [0.802, 9.418, 2.617], [2.057, 8.589, 9.779], [2.963, 7.323, 5.497], [10.217, 3.567, 4.258], [6.763, 4.978, 2.196], [11.723, 12.236, 4.781], [10.682, 10.881, 12.858], [7.975, 7.032, 5.389], [14.826, 2.212, 1.827], [5.357, 3.199, 8.704], [10.818, 14.481, 11.18], [14.644, 9.99, 6.932]], "Se": [[1.7, 10.946, 10.813], [7.403, 4.751, 9.013], [2.955, 9.782, 7.026], [0.528, 11.508, 4.121], [5.676, 6.954, 6.628], [9.016, 8.594, 11.942], [10.448, 7.009, 8.857], [8.587, 9.789, 7.378], [11.893, 6.627, 14.335], [3.456, 9.194, 3.205], [12.781, 9.474, 1.627], [9.21, 4.881, 1.266], [7.639, 4.474, 4.826], [12.122, 9.711, 6.396], [9.289, 10.988, 1.679], [0.868, 1.84, 12.535], [14.408, 8.372, 8.97], [5.138, 8.915, 10.504], [1.653, 2.153, 8.891], [6.005, 10.43, 5.005], [12.302, 1.761, 10.254]], "Te": [[6.749, 1.159, 3.897], [8.247, 0.925, 10.014], [12.717, 9.469, 11.482], [6.104, 5.273, 12.056], [3.253, 9.045, 13.895], [0.07, 7.795, 5.11], [0.326, 13.981, 6.372], [13.847, 0.305, 14.785], [6.552, 14.138, 14.04], [13.016, 2.649, 5.595], [13.03, 12.846, 9.593], [6.62, 2.164, 0.791], [0.2, 4.229, 4.406], [9.987, 1.981, 6.677], [5.485, 10.57, 0.944], [9.65, 10.354, 4.109], [3.752, 13.991, 14.008], [2.191, 13.021, 8.206], [13.024, 12.808, 12.415], [0.982, 4.07, 14.434], [4.343, 12.932, 2.072], [10.48, 14.477, 3.221], [4.832, 5.624, 14.544], [4.766, 2.686, 11.572], [7.264, 0.972, 6.633], [4.012, 14.578, 11.135], [12.323, 3.497, 1.495], [1.299, 10.871, 14.809], [2.404, 1.399, 5.387], [13.731, 5.25, 10.719], [2.735, 0.644, 2.768], [9.05, 11.995, 10.861], [4.518, 14.196, 6.909], [11.209, 6.046, 5.143], [7.048, 11.377, 13.609], [3.842, 5.584, 9.213], [12.302, 5.385, 8.113], [6.151, 12.54, 8.511], [0.887, 6.512, 1.143], [1.774, 5.425, 7.427], [14.654, 13.19, 1.798], [3.959, 3.037, 0.223], [7.815, 13.617, 2.952], [9.756, 4.286, 12.341], [13.583, 0.377, 3.959], [1.604, 7.269, 12.304], [7.072, 7.826, 2.771], [10.574, 13.25, 7.254], [7.818, 7.85, 14.07], [9.902, 0.379, 13.923], [3.394, 5.144, 3.414], [11.921, 12.019, 1.531], [4.495, 3.437, 5.288]]}}, "structure_relaxed_by_dft": {"cubic_cell_side_angstrom": 15.052, "positions_angstrom": {"Sb": [[11.285, 11.146, 8.974], [13.963, 8.577, 14.49], [9.298, 7.592, 1.276], [4.578, 11.145, 11.705], [8.148, 1.859, 12.781], [13.08, 5.812, 3.056], [2.07, 3.894, 11.124], [9.914, 3.414, 9.688], [0.461, 0.484, 10.312], [5.899, 9.873, 7.847], [8.174, 12.193, 6.29], [3.893, 11.819, 4.674], [13.42, 2.84, 12.517], [11.325, 6.702, 11.93], [1.046, 9.747, 2.547], [2.366, 8.803, 9.691], [2.94, 7.549, 5.709], [9.701, 3.696, 4.319], [6.485, 4.929, 2.014], [12.01, 12.437, 5.08], [10.793, 10.41, 13.019], [7.934, 7.236, 5.396], [14.645, 2.374, 1.566], [5.557, 3.092, 9.089], [10.944, 14.387, 11.919], [14.815, 10.225, 6.919]], "Se": [[2.019, 11.163, 10.758], [7.557, 4.632, 9.559], [2.946, 10.52, 6.997], [0.528, 11.904, 3.85], [5.804, 7.28, 6.861], [9.013, 8.372, 12.073], [10.606, 6.042, 8.981], [8.582, 10.018, 7.75], [12.058, 6.764, 14.498], [3.581, 9.558, 3.27], [12.999, 9.596, 1.718], [8.867, 5.006, 1.006], [7.438, 4.696, 5.226], [12.244, 9.742, 6.859], [9.196, 11.295, 2.038], [0.927, 1.917, 12.648], [14.926, 8.635, 8.953], [5.476, 9.033, 10.541], [1.618, 2.451, 9.004], [6.21, 10.694, 5.092], [12.974, 1.578, 10.325]], "Te": [[7.046, 1.29, 3.895], [8.64, 0.633, 10.289], [12.588, 9.166, 11.25], [6.044, 5.229, 12.539], [3.32, 9.448, 13.862], [0.131, 8.098, 5.058], [0.491, 14.056, 7.49], [13.524, 0.473, 14.858], [6.373, 14.322, 13.841], [13.483, 2.604, 5.986], [13.555, 12.557, 10.196], [6.325, 2.186, 0.859], [15.048, 4.357, 4.568], [10.17, 2.119, 6.655], [5.453, 10.994, 1.017], [10.037, 10.497, 4.293], [3.559, 13.922, 13.373], [2.789, 12.866, 8.413], [13.012, 12.439, 12.981], [0.755, 4.429, 14.622], [5.367, 13.407, 2.259], [11.169, 14.74, 3.539], [4.645, 5.728, 14.871], [4.721, 2.731, 11.889], [7.551, 1.123, 6.689], [3.628, 14.961, 10.807], [12.108, 3.531, 1.696], [1.393, 11.288, 14.946], [2.383, 1.152, 4.404], [14.1, 5.488, 11.056], [2.621, 0.403, 1.712], [9.31, 12.141, 11.3], [4.773, 14.319, 6.773], [11.144, 5.998, 5.118], [7.143, 11.63, 13.87], [4.032, 5.566, 9.31], [13.004, 5.374, 8.491], [6.393, 12.952, 8.58], [0.724, 6.883, 0.979], [1.994, 5.48, 7.456], [14.797, 13.397, 1.646], [3.605, 2.956, 0.566], [8.188, 13.829, 2.975], [10.213, 3.823, 12.591], [13.846, 0.475, 4.139], [1.837, 7.642, 12.3], [6.893, 7.939, 2.764], [10.8, 13.539, 7.434], [7.534, 8.167, 14.152], [9.584, 0.003, 14.385], [3.313, 5.624, 3.548], [12.291, 12.046, 1.46], [4.188, 3.243, 4.676]]}}, "structure_as_vasp_had_left_it": {"cubic_cell_side_angstrom": 15.057, "positions_angstrom": {"Sb": [[11.258, 11.117, 8.939], [13.989, 8.601, 14.507], [9.336, 7.588, 1.277], [4.547, 11.151, 11.739], [8.174, 1.916, 12.818], [13.071, 5.805, 2.993], [2.088, 3.92, 11.151], [9.913, 3.456, 9.676], [0.476, 0.508, 10.349], [5.897, 9.874, 7.838], [8.169, 12.183, 6.243], [3.851, 11.792, 4.689], [13.424, 2.856, 12.588], [11.348, 6.748, 11.932], [1.005, 9.73, 2.588], [2.343, 8.794, 9.714], [2.993, 7.573, 5.707], [9.707, 3.655, 4.262], [6.492, 4.949, 2.037], [12.001, 12.384, 5.03], [10.804, 10.487, 13.02], [7.94, 7.203, 5.394], [14.671, 2.347, 1.606], [5.61, 3.064, 9.111], [10.923, 14.42, 11.79], [14.818, 10.205, 6.939]], "Se": [[1.978, 11.163, 10.781], [7.564, 4.682, 9.539], [2.96, 10.466, 7.028], [0.519, 11.88, 3.924], [5.802, 7.25, 6.86], [9.046, 8.411, 12.085], [10.656, 6.077, 8.972], [8.6, 9.991, 7.681], [12.075, 6.777, 14.505], [3.565, 9.547, 3.253], [12.986, 9.587, 1.733], [8.885, 5.0, 1.025], [7.422, 4.662, 5.138], [12.247, 9.724, 6.82], [9.213, 11.28, 1.98], [0.938, 1.925, 12.672], [14.903, 8.601, 8.972], [5.454, 9.057, 10.561], [1.601, 2.482, 9.026], [6.176, 10.663, 5.097], [12.967, 1.569, 10.408]], "Te": [[7.047, 1.259, 3.883], [8.538, 0.723, 10.288], [12.63, 9.226, 11.282], [6.07, 5.248, 12.542], [3.296, 9.454, 13.894], [0.143, 8.06, 5.091], [0.518, 14.068, 7.487], [13.57, 0.435, 14.887], [6.403, 14.353, 13.855], [13.461, 2.63, 5.942], [13.54, 12.596, 10.092], [6.318, 2.197, 0.879], [15.051, 4.361, 4.511], [10.157, 2.141, 6.653], [5.44, 10.997, 1.002], [9.994, 10.47, 4.252], [3.594, 13.99, 13.424], [2.792, 12.859, 8.451], [13.009, 12.54, 12.884], [0.764, 4.426, 14.663], [5.34, 13.407, 2.269], [11.142, 14.728, 3.533], [4.642, 5.735, 14.867], [4.741, 2.746, 11.908], [7.549, 1.092, 6.68], [3.634, 14.971, 10.823], [12.118, 3.491, 1.658], [1.354, 11.301, 14.987], [2.363, 1.144, 4.458], [14.117, 5.477, 11.103], [2.63, 0.408, 1.775], [9.276, 12.134, 11.255], [4.781, 14.296, 6.79], [11.118, 5.991, 5.047], [7.145, 11.644, 13.865], [4.053, 5.55, 9.326], [13.031, 5.29, 8.537], [6.418, 12.921, 8.585], [0.743, 6.901, 1.007], [2.005, 5.54, 7.484], [14.804, 13.392, 1.685], [3.605, 2.999, 0.583], [8.195, 13.832, 2.929], [10.251, 3.872, 12.584], [13.835, 0.461, 4.136], [1.819, 7.632, 12.33], [6.918, 7.959, 2.762], [10.773, 13.508, 7.385], [7.558, 8.159, 14.155], [9.677, 0.022, 14.319], [3.356, 5.593, 3.563], [12.283, 12.05, 1.499], [4.18, 3.237, 4.766]]}}, "notes_on_the_results": {"why_null": "Values of youngs_modulus_gpa, bulk_modulus_gpa and shear_modulus_gpa that aren't known to be sound are left out."}, "run_times": ["melt and quench on a learned NEP in LAMMPS, and an anneal on PET-MAD-S 1.6, 6 runs (100 atoms): 1,095 to 1,361 s each on 4 vCPUs (AMD EPYC).", "r²SCAN+rVV10 relaxation in our DFT code, 5 runs (100 atoms): 224 to 495 s each on 8 vCPUs (AMD EPYC, Intel Xeon).", "r²SCAN optical spectrum and HSE06 levels in our DFT code, 5 runs (100 atoms): 142 to 341 s each on 16 vCPUs (AMD EPYC, Intel Xeon)."]}